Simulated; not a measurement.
{"formula": "C18H16N2O2", "space_group": "P-1", "property": "refractive index and optical absorption", "method": {"name": "r²SCAN+rVV10 by independent particles, moved to HSE06's gap, without excitons, local fields, phonons or spin–orbit coupling", "program": "dft", "known_error": "In our tests on three crystals of molecules or rare-gas atoms the refractive index was 6 to 9% too high, partly because their relaxed cells are denser than the measured ones."}, "notes": ["Local fields, which are strong in a molecule or a molecular ion, would lower the index most along its bonds, and can halve the birefringence, though they hardly changed a carbonate's.", "The onsets rest on HSE06's gap, which is too narrow in such crystals, and leave out excitons, which lower a real edge and so take back much of that error, or reverse it. In our two tests, that gap lay 0.3 and 0.4 eV above the measured edge of absorption.", "Coordinates of k are in the reciprocal axes of the conventional cell.", "The remaining notes are on the crystal's structure and ground state.", "In a crystal of molecules, the gap in r²SCAN+rVV10 was typically 35 to 45% narrower than by G₀W₀ in our tests."], "structure": {"cell": {"a": 7.333, "b": 9.826, "c": 10.404, "alpha": 79.22, "beta": 74.16, "gamma": 76.55}, "sites": [["C", "2i", 0.0226, 0.154, 0.1598], ["C", "2i", 0.0503, 0.1519, 0.4206], ["C", "2i", 0.1312, 0.8258, 0.6054], ["C", "2i", 0.145, 0.8245, 0.7369], ["C", "2i", 0.1594, 0.6331, 0.302], ["C", "2i", 0.1695, 0.5348, 0.2193], ["C", "2i", 0.2036, 0.1348, 0.1875], ["C", "2i", 0.2066, 0.7633, 0.2433], ["C", "2i", 0.2184, 0.1331, 0.319], ["C", "2i", 0.2281, 0.5683, 0.0791], ["C", "2i", 0.2392, 0.4636, 0.9943], ["C", "2i", 0.2632, 0.7887, 0.1035], ["C", "2i", 0.3022, 0.4753, 0.8594], ["C", "2i", 0.3154, 0.3652, 0.7799], ["C", "2i", 0.3208, 0.1323, 0.7672], ["C", "2i", 0.3431, 0.3975, 0.6397], ["C", "2i", 0.3492, 0.1562, 0.6278], ["C", "2i", 0.3599, 0.2923, 0.5628], ["H", "2i", 0.0132, 0.1532, 0.0578], ["H", "2i", 0.061, 0.1486, 0.5229], ["H", "2i", 0.1141, 0.6092, 0.4108], ["H", "2i", 0.1327, 0.432, 0.2608], ["H", "2i", 0.2013, 0.8447, 0.3024], ["H", "2i", 0.1901, 0.3683, 0.0484], ["H", "2i", 0.2618, 0.8116, 0.5255], ["H", "2i", 0.3028, 0.8888, 0.0542], ["H", "2i", 0.3151, 0.7662, 0.8585], ["H", "2i", 0.3156, 0.0267, 0.8203], ["H", "2i", 0.3473, 0.571, 0.8026], ["H", "2i", 0.3604, 0.1197, 0.3371], ["H", "2i", 0.3389, 0.158, -0.0007], ["H", "2i", 0.3497, 0.5055, 0.5938], ["H", "2i", 0.3623, 0.0693, 0.5733], ["H", "2i", 0.3827, 0.3149, 0.454], ["O", "2i", 0.3229, 0.8037, 0.7602], ["O", "2i", 0.3677, 0.117, 0.0892], ["N", "2i", 0.2749, 0.6949, 0.0231], ["N", "2i", 0.3042, 0.2328, 0.8419]], "relaxed_in": "r²SCAN+rVV10", "starting_structure": "a measured one from the Crystallography Open Database"}, "values": {"refractive_index_at_long_wavelengths": 1.87, "electronic_permittivity": 3.52, "refractive_index_at_589_nm": 1.98, "refractive_index_at_589_nm_by_polarisation": {"at 25° from a": 1.71, "at 36° from b": 1.84, "at 26° from c": 2.34}, "birefringence_at_long_wavelengths": 0.472, "birefringence_at_589_nm": 0.63, "abbe_number": 9.0, "onset_of_direct_absorption_at_1_per_μm_eV": 3.03, "onset_above_band_gap_eV": 0.05, "onset_of_direct_absorption_at_10_per_μm_eV": 3.38, "direct_absorption_at_589_nm_per_μm": 0, "efficiency_of_an_ideal_solar_cell_0.5_μm_thick_by_direct_absorption_percent": 3.9}, "ground_state": {"method": "r²SCAN+rVV10", "program": "dft", "energy_above_hull_meV_per_atom": 199, "magnetic_order": "none"}, "notes_on_the_results": {"notes": ["Every transition is moved up by 0.83 eV, which makes the least direct gap 3.01 eV, as in HSE06. The band gap in HSE06 is 2.98 eV, and without phonons nothing is absorbed between the two.", "The transition across r²SCAN+rVV10's least direct gap, at the zone-boundary point k = (0, 0, 0.5), is forbidden or nearly so: its Kane energy 2|p|²/m is under 0.01 eV. The first transition at that point whose mean Kane energy is 1 eV or more lies 0.74 eV higher.", "Some polarisation reaches 1 per μm at 3.01 eV, and each has done so by 3.42 eV. But they don't all reach it at once until 3.59 eV.", "Up to 10 eV, the mean ε₂, smoothed by 0.1 eV, has 6 peaks, of which the lowest in energy and the most prominent are 4.4 at 3.5 eV, 3.2 at 4.0 eV, 3.9 at 6.4 eV and 1.9 at 7.5 eV.", "Sunlight (AM1.5G) offers 2.0 mA/cm² above the band gap of 2.98 eV, of which a film 500 nm thick on a mirror, with no reflection at its front, absorbs 1.6. With only the radiative loss of a perfect absorber with that gap, a film's efficiency would be 3.9%.", "The remaining notes are on the crystal's structure and ground state.", "Its volume ends 6% smaller than in the measured structure from which it began. The calculation leaves out thermal and zero-point expansion."]}, "run_times": {"this_property": ["HSE06 single point with band energies (76 atoms, 18 k-points, bands at 8 k-points): 53 s on 32 vCPUs (Intel Xeon).", "r²SCAN+rVV10 single point with independent-particle optics (76 atoms, 24 k-points, 285 bands, k·p interpolation between the k-points): 88 s on 16 vCPUs (Intel Xeon).", "r²SCAN+rVV10 single point with independent-particle optics (76 atoms, 24 k-points, 1 k-point for the optics, 97 empty bands): 26 s on 16 vCPUs (AMD EPYC).", "Together these used 59 vCPU-minutes."]}}